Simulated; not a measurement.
{"formula": "Y3ScO6", "space_group": "Ia-3", "property": "point defect", "of": {"defect": "Mg on Sc's site"}, "method": {"name": "HSE06 supercell at one k-point, with the atoms held where r²SCAN left them after a search in PBEsol, and corrected for its size", "program": "VASP 6.6.1, with our DFT code for the band gap and the permittivities, and pydefect 0.10.1 for the correction", "known_error": "Only two deep acceptors' levels were checked, which were 0.06 and 0.13 eV deeper than measured; it binds localised holes less deeply than our study in r²SCAN, by up to 2 eV in the widest gaps."}, "notes": ["This Mg has no valence electron left to give once the defect's charge is −1, so at +1 the further holes are on the host's atoms. Only the nearest neighbours are listed, so longer bonds may be left out.", "The remaining notes are on the crystal's structure and ground state.", "The gap in r²SCAN is typically 20 to 30% too narrow, by our tests."], "caution": "Some of these results are doubtful; see the notes after them.", "structure": {"cell": {"a": 10.421}, "sites": [["Y", "24d", 0.2856, 0, 0.25], ["Sc", "8a", 0, 0, 0], ["O", "48e", 0.0921, 0.1357, 0.6277]], "relaxed_in": "r²SCAN", "starting_structure": "an ordered model of a disordered alloy, made by putting other elements into a structure from the Materials Project or the Crystallography Open Database and relaxing it with the learned potential PET-OMat"}, "values": {"host_band_gap_eV": 5.37, "stable_charges": [1, -1], "transition_levels": [{"charges": "+1/-1", "above_valence_band_eV": 0.79, "below_conduction_band_eV": 4.58}]}, "ground_state": {"method": "r²SCAN", "program": "our DFT code", "energy_above_hull_meV_per_atom": 29, "magnetic_order": "none"}, "notes_on_the_results": {"notes": ["Charges from +3 to −1 were calculated, in a supercell of 80 atoms whose images lie 10.4 Å apart. There, at one mean-value k-point, away from Γ, VASP relaxed 14 defect structures with PBEsol, and then, with r²SCAN, the best at each charge that the defect held. A relaxation stops, often at its first step in the second functional, once it is predicted to gain under 4 meV more in the first or 8 meV in the second, and that gain is counted. One that runs out of steps may have up to 50 meV left. The size correction (after Kumagai and Oba) uses a static permittivity of 14.5.", "VASP then ran HSE06 on three of the defect's structures and on the perfect cell, with the atoms held. Those are the states that were stable in r²SCAN or might become so, and the hybrid hasn't tested any other charge. The valence-band top is the perfect cell's highest level, moved by r²SCAN's step from its k-point to the true top, and the gap of 5.4 eV is HSE06's by our DFT code.", "As the Fermi level rises through the gap, the defect's charge goes from +1 to −1. (+1/−1) lies 0.79 eV above the valence-band top and 4.58 eV below the conduction-band bottom. It takes more than one electron at once (negative U), and there the charge 0 lies 0.14 eV higher.", "Counting from the valence-band top, the study from r²SCAN's energies, in the same gap, has (+1/0) unsettled at 0.37 eV; (0/−1) at 1.02 eV. That study's energy at a charge of 0 isn't plain r²SCAN's, whose self-interaction tends to spread a carrier. The trapped hole's energy is taken from its orbital, as calculated in the same structure without that carrier.", "At a charge of −1, it has 6 O at 2.20 to 2.24 Å, where Sc had 6 O at 2.17 Å. At a charge of +1, it has 6 O at 2.02 to 2.29 Å, where Sc had 6 O at 2.17 Å, and lies 0.3 Å off the site, and two O have formed a bond of 1.56 Å.", "At a charge of +1, HSE06 leaves a force of 1.0 eV/Å, net of any in the perfect cell, on an atom, so that state might gain up to some tenths of an eV by relaxing. With self-interaction taken out, the study in r²SCAN traps a hole 1.02 eV from the valence-band top, at a charge of 0. Methods can differ by half an eV or more on such a carrier, even on one structure.", "HSE06 often makes so wide a gap too narrow, by a few tenths of an eV or, in the widest, by over 2 eV, so levels may lie further from one edge or both than is given, and one just inside the true gap may be missed.", "The remaining notes are on the crystal's structure and ground state.", "The crystal lies 29 meV per atom above another structure of this formula, one built by analogy with a form of Ho₃ScO₆, in space group R-3."]}, "run_times": {"this_property": ["Our DFT code, r²SCAN single point (40 atoms, 3×3×3 k-mesh): 14 s on 4 vCPUs (Intel Xeon).", "Our DFT code, HSE06 single point with band energies (40 atoms, 2×2×2 k-mesh, bands at 1 k-point): 62 s on 16 vCPUs (AMD EPYC).", "Our DFT code, r²SCAN single point with band energies (40 atoms, 32 k-points, bands at 4 k-points): 19 s on 4 vCPUs (Intel Xeon).", "Our DFT code, r²SCAN DFPT Γ-point phonons, permittivity and Born charges with their ground state (40 atoms, 3×3×3 k-mesh, further k-points of its own for the field's response): 97 s on 16 vCPUs (AMD EPYC).", "pydefect, finite-size charge corrections, 21 runs: 2 to 4 s each on 4 vCPUs, summing to 49 s.", "Its runs, timed or not, include those on the perfect crystal, and the semilocal search for the defect's structures."]}}